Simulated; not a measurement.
{"formula": "LaBi2RuO8", "space_group": "Cmmm", "property": "electric field gradients and quadrupole couplings", "method": {"name": "r²SCAN", "program": "dft", "known_error": "In our tests on 74 crystals, 83 quadrupole couplings of various elements lay typically 10% from the measured ones, and within 25% four times in five, though small ones can be far off."}, "notes": ["The gradients are for atoms at rest. Vzz is the tensor's principal value of largest size. A coupling is the size of eQVzz/h, for the isotope's tabulated quadrupole moment Q (Stone, IAEA, INDC(NDS)-0833, 2021, and for Bi arXiv:2503.19488). A site's number counts its element's sites in the structure's order. The gradients are calculated with harder PAW data than usual, which can change the gradients at elements other than Bi by about a tenth.", "Spin–orbit coupling is left out, which can move the gradients at and beside Bi. In our tests it moved some heavy elements' by next to nothing, and Bi's in Bi₂Se₃ by over half."], "caution": "Some of these results are doubtful; see the notes after them.", "structure": {"cell": {"a": 7.176, "b": 7.493, "c": 6.843}, "sites": [["La", "2a", 0, 0, 0], ["Bi", "4l", 0, 0.5, 0.2529], ["Ru", "2d", 0, 0, 0.5], ["O", "4i", 0, 0.3238, 0], ["O", "4j", 0, 0.2388, 0.5], ["O", "8o", 0.1857, 0, 0.2883]], "relaxed_in": "r²SCAN", "starting_structure": "a calculated one from the Alexandria database"}, "values": {"sites": {"La": {"Vzz_1e21_V_per_m2": 16.5, "asymmetry": 0.16, "isotope": "139La", "quadrupole_coupling_size_MHz": 82.3, "highest_NQR_line_MHz": 17.6}, "Bi": {"Vzz_1e21_V_per_m2": -30.7, "asymmetry": 0.67, "Vzz_axis": "along c", "isotope": "209Bi", "quadrupole_coupling_size_MHz": 313, "highest_NQR_line_MHz": 50.3}, "Ru": {"Vzz_1e21_V_per_m2": 9.74, "asymmetry": 0.25, "isotope": "101Ru", "quadrupole_coupling_size_MHz": 108, "highest_NQR_line_MHz": 32.1}, "O1": {"Vzz_1e21_V_per_m2": 7.96, "asymmetry": 0.33, "isotope": "17O", "quadrupole_coupling_size_MHz": 4.93, "highest_NQR_line_MHz": 1.45}, "O2": {"Vzz_1e21_V_per_m2": -1.21, "asymmetry": 0.13, "isotope": "17O", "quadrupole_coupling_size_MHz": 0.75, "highest_NQR_line_MHz": 0.224}, "O3": {"Vzz_1e21_V_per_m2": 8.35, "asymmetry": 0.69, "isotope": "17O", "quadrupole_coupling_size_MHz": 5.17, "highest_NQR_line_MHz": 1.44}}}, "ground_state": {"method": "r²SCAN", "program": "dft", "energy_above_hull_meV_per_atom": 142, "magnetic_order": "none"}, "notes_on_the_results": {"notes": ["By Löwdin's projections, Bi's p orbital along the axis of Vzz holds 0.59 electrons, and the two across it 0.52 each on average. These counts move charge from anions to cations, so they compare only between sites with like neighbours, and to about 0.03 electron. In our tests an imbalance of under 0.2 electron followed the gradient poorly.", "At La, Ru, O1, O2 and O3, a coarser mesh of k-points may change the gradient by up to a quarter, or by 0.04 × 10²¹ V/m² where it is small."]}, "run_times": {"this_property": ["r²SCAN single point with electric field gradients, 2 runs (12 atoms, 800 eV cutoff): 17 s (500 k-points) and 34 s (1,008 k-points) on 16 vCPUs (AMD EPYC).", "r²SCAN single point (12 atoms, 490 k-points): 30 s on 4 vCPUs (AMD EPYC).", "Together these used 16 vCPU-minutes."]}}